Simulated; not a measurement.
{"film": "amorphous Zn₂SiO₄", "guest": "Al", "method": "Plane-wave PAW DFT in our DFT code, at Γ, in fixed periodic cells with one added atom of the guest. Many starts were proposed by a learned potential, and r²SCAN found every structure here, with a cutoff of 330 eV, coarse grids and a held total spin. Energies are single points at those structures, with a free spin and the program's search for lower electronic states, in r²SCAN, r²SCAN+rVV10 and PBEsol at 570 eV, and in HSE06 and DD-PBE0 at 510 eV. (The cutoffs are smooth, and the program's warnings quote their upper ends, 10% higher.) Another method may prefer another site, spin or path than r²SCAN's. DD-PBE0 is PBE0 with 1/ε∞ of exact exchange, here 0.32. A full shell with a wide gap was tested for a magnetic state only in r²SCAN. There is no spin–orbit coupling, and no thermal or zero-point term. A cell's highest filled and lowest empty Kohn–Sham levels are given where they lie at the guest, shifted for its images, which can put them outside the gap.", "cells": "The film is modelled by 5 periodic cells, with no surface, which were chosen from 8 for a low energy and a wide gap. They were quenched from the melt, with springs to keep hot anions from pairing: 5 by the learned potential NEP89, under 1 GPa, at a median of about 8 K/ps. The learned potential PET-MAD-S 1.6 then annealed each briefly and kept whichever of 320 or more local disturbances lowered it, and r²SCAN+rVV10 relaxed it to zero stress. This record uses 2 of them.", "check_against_measurements": "We found no measured energy of solution or charge level to check these against. Ten ions' bonds in silica, two silicate glasses and As₂Se₃ were a mean of 3.7% from those in X-ray absorption, and mostly too long, which missed our mark of 3%. The measured ions have compensating charges nearby, which these lack, and six are in a glass of another composition.", "known_errors": "Cells scatter by a median 0.14 eV, and in 10 trials another seed's first search moved the stablest energy by a mean of 0.15 eV (each about 6% of a typical one), and at worst by 0.65 eV. In cells four times as large, 9 energies at charge +1 moved by a mean of 0.02 eV (about 1%), 16 at +2 by 0.10 eV (2%), and 10 at higher charges by 0.25 eV (5%), and at worst by 0.53 eV. About a tenth of charged sites have a potential that is centred away from the guest, and can be further off. VASP's r²SCAN, at the same structures, differed from 21 energies of solution by a mean of 0.04 eV (1.5%). A search twice as hard found a site over 0.1 eV lower for 16 of 81 charges, and ended that much higher for 3. Real films have rarer and deeper sites, and other defects, than a few small cells do, and their density may differ.", "film_alone": {"atoms_in_a_cell": {"O": 64, "Si": 16, "Zn": 32}, "density_g_per_cm3": 4.56, "r²SCAN_permittivity_at_Γ_as_a_median_of_three_cells": {"static": 9.92, "optical": 3.15}, "gap_at_Γ_eV": {"r²SCAN": 2.85, "r²SCAN+rVV10": 2.79, "PBEsol": 2.27, "HSE06": 4.15, "DD-PBE0": 5.62}}, "definitions": "An energy of solution is that of moving one atom from its own crystal (fcc Al, relaxed in each semilocal method on a dense mesh), or from the vacuum, to the lowest site found in a cell. Any electrons go to or from the middle of that method's gap. A real contact sets another Fermi level, and each eV higher adds the charge × 1 eV, so a negative energy needn't mean that the metal dissolves. A charge is the whole cell's, and needn't be the guest's oxidation state. Its images are corrected by Kumagai and Oba's scheme. Charges from 0 to +3 were tried. A learned potential relaxed over 100 starts in a cell, in its voids and its bonds, and at each charge r²SCAN relaxed the lowest few and some others. In cell 1 r²SCAN also started from low sites found there for Ni, W and Ga. In cell 2 r²SCAN also started from low sites found there for Pt, Co and Ir. The guest replaces no atom, so a slow reaction with the film could end lower. A charge has values only if r²SCAN leaves no loose electron, hole or spin in the film in at least half of the cells, though the film's own bonds may take up or give a pair of electrons. A level under 0 or over the gap lies in a band. Two of the film's atoms count as bonded up to 0.33 Å over their covalent radii's sum, unless both are Si, Ge, B or P and they share two or more N, O or C neighbours. A bond is listed as broken or made only if their distance also changes by over 0.5 Å, and a metal's contacts with metals, Si or Ge aren't listed.", "stablest_charge_at_mid-gap": {"r²SCAN": "+3", "r²SCAN+rVV10": "+3", "PBEsol": "+3", "HSE06": "+3", "DD-PBE0": "+3"}, "its_mean_energy_of_solution_eV": {"from_its_crystal": {"r²SCAN": -5.28, "r²SCAN+rVV10": -5.45, "PBEsol": -5.23}, "from_the_free_atom": {"r²SCAN": -8.87, "r²SCAN+rVV10": -9.19, "PBEsol": -9.04, "HSE06": -9.51, "DD-PBE0": -9.96}}, "references'_moments_μB": {"the_free_atom": 1.0}, "mean_charge_levels_over_the_valence_edge_eV": {"r²SCAN": {"+3/+1": 2.13}, "r²SCAN+rVV10": {"+3/+1": 2.1}, "PBEsol": {"+3/+1": 1.82}, "HSE06": {"+3/+1": 3.18}, "DD-PBE0": {"+3/+1": 4.09}}, "methods_agree_on": {"the_stablest_charge": true, "the_sign_from_its_crystal": true, "the_sign_from_the_free_atom": true}, "by_charge": {"+1": {"mean_from_its_crystal_eV": {"r²SCAN": -3.87, "r²SCAN+rVV10": -4.03, "PBEsol": -3.87}, "mean_from_the_free_atom_eV": {"r²SCAN": -7.45, "r²SCAN+rVV10": -7.77, "PBEsol": -7.68, "HSE06": -7.29, "DD-PBE0": -7.4}, "r²SCAN_lowest_sites": {"cell 1": {"from_its_crystal_eV": -3.29, "charge_correction_in_that_eV": 0.16, "film's_bonds_changed": {"broken": {"Zn–O": 14}, "made": {"Zn–O": 7}}, "neighbours_Å": "O 1.71, O 1.75, O 1.80, O 1.82", "guest's_Bader_charge_e": 2.59, "cell's_moment_μB": 0, "atoms_within_3.6_Å_of_the_guest_xyz": "O 0.57 -1.53 -0.50; O -0.70 0.70 -1.45; O 1.03 0.70 1.31; O -1.31 0.07 1.26; Si -0.20 0.56 2.45; O -0.80 2.69 0.13; Si -1.54 2.10 -1.18; O 2.22 0.07 -2.07; Si 0.54 -3.11 -0.13; Zn -0.82 -0.40 -3.07; Zn 2.89 0.41 1.83; Zn -2.25 2.04 1.67; O 0.14 -0.62 3.46; Zn 2.57 -1.85 -1.65"}, "cell 2": {"charge_correction_in_that_eV": 0.09, "film's_bonds_changed": {"broken": {"Zn–O": 39}, "made": {"Zn–O": 39}}, "neighbours_Å": "O 1.72, O 1.73, O 1.80, O 1.85", "guest's_Bader_charge_e": 2.59, "cell's_moment_μB": 0, "atoms_within_3.6_Å_of_the_guest_xyz": "O 0.15 -0.41 -1.67; O -1.06 -1.01 0.91; O -0.82 1.60 0.13; O 1.74 0.31 0.56; O 1.34 -2.19 0.59; Si 2.51 -1.13 0.84; Si -1.17 2.23 1.62; Si 1.38 -0.65 -2.64; Zn -0.52 -2.66 1.62; Zn -1.29 2.40 -1.66; Zn -2.74 -0.57 1.67; Zn 2.93 1.57 -0.59; O 0.23 2.31 2.47; O -2.02 1.14 2.51; O 2.66 0.37 -2.29"}}}, "+3": {"mean_from_its_crystal_eV": {"r²SCAN": -5.28, "r²SCAN+rVV10": -5.45, "PBEsol": -5.23}, "mean_from_the_free_atom_eV": {"r²SCAN": -8.87, "r²SCAN+rVV10": -9.19, "PBEsol": -9.04, "HSE06": -9.51, "DD-PBE0": -9.96}, "r²SCAN_lowest_sites": {"cell 1": {"charge_correction_in_that_eV": 1.02, "film's_bonds_changed": {"broken": {"Zn–O": 12}, "made": {"Zn–O": 8}}, "neighbours_Å": "O 1.71, O 1.76, O 1.80, O 1.82", "guest's_Bader_charge_e": 2.59, "cell's_moment_μB": 0, "atoms_within_3.6_Å_of_the_guest_xyz": "O 0.59 -1.53 -0.47; O -0.64 0.74 -1.46; O 0.99 0.65 1.36; O -1.35 -0.01 1.22; Si -0.29 0.44 2.44; O -0.80 2.66 0.18; Si -1.53 2.10 -1.15; O 2.30 0.02 -1.99; Si 0.53 -3.10 -0.05; Zn -0.80 -0.44 -3.04; Zn 2.83 0.40 1.96; Zn -2.29 2.08 1.63; Zn 2.55 -1.90 -1.56; O 0.08 -0.71 3.47; Zn 0.96 3.44 -0.10"}, "cell 2": {"charge_correction_in_that_eV": 1.1, "film's_bonds_changed": {"broken": {"Zn–O": 35}, "made": {"Zn–O": 37}}, "neighbours_Å": "O 1.77, O 1.80, O 1.86, O 1.86, O 2.06", "guest's_Bader_charge_e": 2.59, "cell's_moment_μB": 0, "atoms_within_3.6_Å_of_the_guest_xyz": "O -0.16 -0.33 -1.73; O -1.40 -0.98 0.54; O 1.66 0.67 0.49; O -0.87 1.65 0.12; O 1.14 -1.66 0.40; Si 2.47 -0.78 0.72; Zn -2.10 -1.40 -1.30; Si 1.05 -0.53 -2.79; Si -1.30 2.37 1.54; Zn -1.07 -2.52 1.70; Zn -1.44 2.46 -1.64; Zn -2.98 -0.31 1.46; Zn 2.67 1.87 -0.74; O 2.33 0.45 -2.44; O -2.11 1.22 2.44; O 0.03 2.59 2.46"}}}}, "charges_with_no_value": {"0": "In r²SCAN an electron lies in the film, away from the guest, in most or all of the cells.", "+2": "In r²SCAN an electron lies in the film, away from the guest, in most or all of the cells."}, "doubts": ["Some of these results are doubtful; see the notes after them."], "notes_on_the_results": {"doubts": ["At charge +1 in cell 1, in r²SCAN, r²SCAN+rVV10 and HSE06, an electron lies in the film, away from the guest."]}, "run_times": ["the guest's starting places, by geometry alone, 2 runs: 6 s each on 4 vCPUs (AMD EPYC).", "relaxations with a learned potential, and not DFT, 16 runs (113 atoms): 6 to 24 s each on one shared H100.", "relaxations at each charge, in r²SCAN at the searches' cutoff, in our DFT code, 2 runs (113 atoms): 594 to 757 s each on 8 vCPUs (AMD EPYC).", "relaxations at each charge, in r²SCAN at the searches' cutoff, in our DFT code, 5 runs (113 atoms): 110 to 233 s each on 4 vCPUs (AMD EPYC).", "single points in r²SCAN, then r²SCAN+rVV10, then PBEsol, with the search for lower states, in our DFT code, 6 runs (112 to 113 atoms): 55 to 80 s each on 8 vCPUs (AMD EPYC).", "single points in HSE06, then DD-PBE0, with the search for lower states, in our DFT code, 6 runs (112 to 113 atoms): 13 to 20 s each on one H200.", "relaxations of the film with the guest taken out, in r²SCAN at the searches' cutoff, in our DFT code, 2 runs (112 atoms): 205 to 298 s each on 4 vCPUs (AMD EPYC).", "single points in r²SCAN, with the search for lower states, in our DFT code, 2 runs (112 atoms): 64 to 94 s each on 8 vCPUs (AMD EPYC).", "the free atom in r²SCAN, in our DFT code (1 atoms): 227 s on 8 vCPUs (AMD EPYC).", "the free atom in r²SCAN+rVV10, in our DFT code (1 atoms): 298 s on 8 vCPUs (AMD EPYC).", "the free atom in PBEsol, in our DFT code (1 atoms): 52 s on 8 vCPUs (AMD EPYC).", "the free atom in HSE06, in our DFT code (1 atoms): 107 s on 8 vCPUs (AMD EPYC).", "the free atom in DD-PBE0, in our DFT code (1 atoms): 122 s on 8 vCPUs (AMD EPYC).", "the guest's own crystal, relaxed in r²SCAN, in our DFT code (1 atoms): 9 s on 8 vCPUs (AMD EPYC).", "the guest's own crystal, relaxed in r²SCAN+rVV10, in our DFT code (1 atoms): 8 s on 8 vCPUs (AMD EPYC).", "the guest's own crystal, relaxed in PBEsol, in our DFT code (1 atoms): 6 s on 8 vCPUs (AMD EPYC)."]}